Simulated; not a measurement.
{"material": "Hf₂Ga₃ on GaN(10-10)", "family": "contacts to nitride semiconductors", "design": {"semiconductor": "GaN", "face": "(10-10)", "contact": "Hf2Ga3"}, "name": "Hf₂Ga₃ on GaN(10-10)", "semiconductor": "GaN", "semiconductor_face": "(10-10)", "contact": "Hf2Ga3", "contact_structure": "relaxed from COD 1522706", "contact_space_group": "Fdd2", "spin": "none, so any magnetic order is left out", "terminating_element": null, "segregated_element": null, "method": "Periodic cells of alternating semiconductor and contact, each with two interfaces and its own orientation of the contact, which takes the strain. The learned potential PET-MAD chose each cell's endings and arrangement. Our DFT code then relaxed all but the semiconductor's middle in r²SCAN (PAW, 480 eV). A barrier joins r²SCAN's Fermi level to the bulk's HSE06 band edges through the electrostatic potential in that middle, with spin–orbit coupling in the valence edge. It and the interface energy are means of the cell's two interfaces. The interface energy is against the bulk semiconductor and the strained contact, whose strain energy is the learned potential's, at the chemical potentials given, which are in the middle of any range that is left free, and against the pure element for any added atoms. That with no reservoir has each cell at the potentials that favour it least, of those that the two crystals allow. A relaxation has settled once its forces are under 0.12 eV/Å and the next step promises under 0.03 eV, or once they are under 0.35 eV/Å and two steps have gained under 0.03 eV.", "check_against_measurements": {"summary": "This method failed its comparison with measurements on such contacts. Against published electron barriers of 13 contacts on GaN and AlN, it was 1.16 eV off (root mean square), though studies of n-type and p-type layers differ by more than that among themselves. Within one study, the difference between two contacts was 1.00 eV off, which is worse than the 0.42 eV of predicting none. AlGaN₂, BN, most compounds and interface energies are unchecked. That comparison came before the search was made to favour stoichiometric faces, and a rerun of most of its cases was still worse than predicting none. The calculated gaps of GaN and AlN are 3.15 and 5.61 eV, against a measured 3.43 (Liu et al., MRS Proceedings) and 6.02 (Physical Review B 82, 075208, 2010). So these values are this method's, and aren't known to be a real contact's.", "properties": {}}, "notes": ["every interface is clean and at 0 K; the search lets the outer 3 to 4 Å of each crystal mix, which for a reactive metal can take up most or all of the contact, as that may be only 11 Å thick", "the search is short and can miss the lowest arrangement, and the barriers have no image lowering or band bending", "the k-mesh is shifted to leave out the zone's centre, so states at a band's very edge aren't sampled; a negative barrier means that the Fermi level lies in the band, and its size is rough", "VASP supplied the band edges' small steps from the k-mesh to the true extrema, and the spin–orbit shift", "in choosing the cells, any more or less N than a stoichiometric face has was priced at whichever end of the semiconductor's range of chemical potentials favours it least"], "caution": "Some of these results are doubtful; see the notes after them.", "electron_barrier_eV": 0.72, "hole_barrier_eV": 2.43, "hse06_band_gap_eV": 3.15, "interface_energy_J_per_m2": 0.9, "interface_energy_with_no_reservoir_J_per_m2": 1.31, "values_are": "means over the cells", "cells_without_a_result": 0, "barrier_standard_error_eV": 0.16, "barrier_standard_error_is": "from the 0.27 eV by which such a contact's cells usually scatter", "chemical_potentials_against_the_elements_eV": {"Ga": -0.47, "N": -0.84, "Hf": -0.7}, "cells": [{"contact_face": "(010)", "contact_strains_percent": [2.1, -4.6], "area_angstrom2": 49.7, "formula": "Ga63Hf16N46", "electron_barrier_eV": 0.83, "hole_barrier_eV": 2.32, "interface_energy_J_per_m2": 0.72, "rough_electron_barriers_at_the_semiconductors_upper_and_lower_faces_from_the_field_in_its_middle_eV": [0.88, 0.78], "k_mesh": [6, 4, 1], "largest_force_eV_per_angstrom": 0.074, "relaxation_settled": true, "thickest_mixed_layer_angstrom": 2.0, "contact_atoms": 36, "contact_atoms_over_3.6_angstrom_from_the_semiconductors": 18, "structure_from_the_learned_potential": {"lattice_angstrom": [[0.0, 5.194, 0.0], [-9.565, 0.0, 0.0], [-0.942, -1.138, 33.544]], "species": ["Ga", "Ga", "Ga", "Ga", "Hf", "Hf", "Ga", "N", "Hf", "N", "Hf", "N", "N", "Ga", "Ga", "N", "Ga", "Ga", "Ga", "N", "N", "N", "N", "Ga", "N", "Ga", "Ga", "Ga", "N", "Ga", "N", "Ga", "N", "Ga", "N", "Ga", "N", "Ga", "N", "Ga", "N", "Ga", "N", "Ga", "N", "Ga", "N", "Ga", "N", "Ga", "N", "Ga", "N", "Ga", "N", "Ga", "N", "Ga", "N", "Ga", "N", "Ga", "N", "Ga", "N", "Ga", "N", "Ga", "N", "Ga", "N", "Ga", "N", "Ga", "N", "Ga", "Ga", "Ga", "N", "N", "N", "N", "Ga", "Ga", "Ga", "N", "N", "Ga", "N", "N", "Ga", "N", "Ga", "N", "N", "Ga", "Ga", "N", "Hf", "Ga", "Hf", "Ga", "Ga", "Hf", "Hf", "Ga", "Ga", "Ga", "Ga", "Hf", "Hf", "Ga", "Ga", "Hf", "Hf", "Ga", "Ga", "Ga", "Ga", "Hf", "Hf", "Ga", "Ga", "Hf", "Hf"], "cartesian_positions_angstrom": [[-3.029, 0.241, -12.562], [-5.559, 4.028, -12.429], [-0.622, 1.514, -12.345], [-7.807, 2.745, -12.258], [-2.98, 2.831, -11.501], [-7.857, 0.12, -10.658], [-1.424, 5.056, -10.548], [-7.803, 3.295, -10.159], [-4.498, 0.12, -10.133], [-4.544, 3.26, -9.969], [-0.121, 2.645, -9.513], [-9.437, 0.604, -9.283], [-6.32, 0.68, -9.275], [-6.237, 2.66, -9.204], [-3.042, 2.311, -8.88], [-0.02, 3.219, -7.476], [-3.222, 5.232, -7.416], [-9.562, 5.196, -7.399], [-6.377, 5.209, -7.362], [-6.358, 3.249, -7.376], [-3.176, 3.265, -7.217], [-1.584, 0.634, -6.474], [-7.98, 0.636, -6.477], [-7.973, 2.599, -6.48], [-4.812, 0.648, -6.408], [-4.794, 2.6, -6.383], [-1.565, 2.596, -6.393], [-4.784, -0.0, -4.578], [-4.789, 3.246, -4.576], [-1.594, 0.003, -4.601], [-1.58, 3.242, -4.59], [-7.971, 0.004, -4.602], [-7.975, 3.235, -4.642], [-6.377, 2.599, -3.682], [-6.377, 0.642, -3.682], [-3.188, 2.599, -3.682], [-3.188, 0.642, -3.682], [0.0, 2.599, -3.682], [0.0, 0.642, -3.682], [-3.188, 0.002, -1.841], [-3.188, 3.239, -1.841], [0.0, 0.002, -1.841], [0.0, 3.239, -1.841], [-6.377, 0.002, -1.841], [-6.377, 3.239, -1.841], [-4.783, 2.599, -0.92], [-4.783, 0.642, -0.92], [-1.594, 2.599, -0.92], [-1.594, 0.642, -0.92], [-7.971, 2.599, -0.92], [-7.971, 0.642, -0.92], [-1.594, 0.002, 0.92], [-1.594, 3.239, 0.92], [-7.971, 0.002, 0.92], [-7.971, 3.239, 0.92], [-4.783, 0.002, 0.92], [-4.783, 3.239, 0.92], [-3.188, 2.599, 1.841], [-3.188, 0.642, 1.841], [0.0, 2.599, 1.841], [0.0, 0.642, 1.841], [-6.377, 2.599, 1.841], [-6.377, 0.642, 1.841], [0.0, 0.002, 3.682], [0.0, 3.239, 3.682], [-6.377, 0.002, 3.682], [-6.377, 3.239, 3.682], [-3.188, 0.002, 3.682], [-3.188, 3.239, 3.682], [-1.594, 2.598, 4.587], [-1.596, 0.641, 4.614], [-7.971, 2.598, 4.586], [-7.976, 0.642, 4.61], [-4.781, 2.597, 4.581], [-4.777, 0.643, 4.605], [-4.765, 5.195, 6.428], [-7.98, 5.195, 6.435], [-1.604, 5.195, 6.439], [-4.774, 3.241, 6.429], [-7.974, 3.238, 6.44], [-1.595, 3.239, 6.443], [-6.369, 0.646, 7.324], [-6.367, 2.595, 7.318], [0.002, 2.6, 7.335], [-3.193, 2.599, 7.334], [-0.023, 0.643, 7.387], [-3.18, 0.643, 7.408], [-6.345, 5.203, 9.129], [-6.352, 3.26, 9.164], [-3.213, 3.262, 9.182], [-0.024, 5.22, 9.211], [-9.536, 3.257, 9.198], [-3.198, 5.225, 9.257], [-7.954, 0.661, 10.003], [-4.798, 0.673, 10.102], [-7.899, 2.657, 10.138], [-4.821, 2.627, 10.185], [-1.6, 0.594, 10.36], [-1.609, 2.684, 10.352], [-5.203, 0.212, 11.976], [-7.981, 0.393, 12.034], [-3.555, 3.406, 12.388], [-9.232, 2.826, 12.448], [-1.526, 0.302, 12.701], [-6.369, 2.958, 13.21], [-4.005, 1.512, 13.989], [-1.612, 3.009, 14.22], [-8.86, 4.328, 14.321], [-6.376, 0.378, 14.367], [-8.809, 1.663, 15.213], [-3.993, 4.145, 15.243], [-6.975, 3.588, 15.957], [-2.235, 1.075, 15.807], [-5.254, 1.577, 16.634], [-0.597, 4.194, 16.697], [-7.7, 0.345, 17.531], [-2.922, 2.936, 17.585], [-0.542, 1.646, 17.73], [-5.3, 4.245, 17.781], [-7.776, 2.874, 18.666], [-2.88, 0.308, 18.654], [-4.677, 2.313, 19.368], [-9.391, 4.984, 19.434], [-6.43, 0.238, 20.102], [-1.54, 2.917, 20.085]]}, "structure_relaxed_in_r2scan": {"lattice_angstrom": [[0.0, 5.194, 0.0], [-9.565, 0.0, 0.0], [-0.973, -1.152, 33.468]], "species": ["Ga", "Ga", "Ga", "Ga", "Hf", "Hf", "Ga", "N", "Hf", "N", "Hf", "N", "N", "Ga", "Ga", "N", "Ga", "Ga", "Ga", "N", "N", "N", "N", "Ga", "N", "Ga", "Ga", "Ga", "N", "Ga", "N", "Ga", "N", "Ga", "N", "Ga", "N", "Ga", "N", "Ga", "N", "Ga", "N", "Ga", "N", "Ga", "N", "Ga", "N", "Ga", "N", "Ga", "N", "Ga", "N", "Ga", "N", "Ga", "N", "Ga", "N", "Ga", "N", "Ga", "N", "Ga", "N", "Ga", "N", "Ga", "N", "Ga", "N", "Ga", "N", "Ga", "Ga", "Ga", "N", "N", "N", "N", "Ga", "Ga", "Ga", "N", "N", "Ga", "N", "N", "Ga", "N", "Ga", "N", "N", "Ga", "Ga", "N", "Hf", "Ga", "Hf", "Ga", "Ga", "Hf", "Hf", "Ga", "Ga", "Ga", "Ga", "Hf", "Hf", "Ga", "Ga", "Hf", "Hf", "Ga", "Ga", "Ga", "Ga", "Hf", "Hf", "Ga", "Ga", "Hf", "Hf"], "cartesian_positions_angstrom": [[-2.99, 0.246, -12.558], [-5.455, 4.049, -12.417], [-0.579, 1.527, -12.33], [-7.715, 2.74, -12.234], [-2.922, 2.84, -11.471], [-7.856, 0.11, -10.674], [-1.377, 5.052, -10.572], [-7.8, 3.281, -10.171], [-4.453, 0.146, -10.12], [-4.537, 3.341, -9.869], [-0.108, 2.635, -9.529], [-9.413, 0.595, -9.277], [-6.308, 0.678, -9.268], [-6.232, 2.653, -9.203], [-3.025, 2.39, -8.881], [-0.023, 3.217, -7.47], [-3.227, 5.246, -7.442], [-9.56, 5.194, -7.408], [-6.374, 5.213, -7.386], [-6.37, 3.255, -7.362], [-3.171, 3.274, -7.188], [-1.58, 0.641, -6.47], [-7.979, 0.641, -6.47], [-7.978, 2.599, -6.486], [-4.82, 0.655, -6.402], [-4.798, 2.607, -6.389], [-1.559, 2.6, -6.393], [-4.786, 0.002, -4.591], [-4.79, 3.247, -4.565], [-1.596, 0.005, -4.616], [-1.578, 3.245, -4.574], [-7.97, 0.005, -4.614], [-7.977, 3.236, -4.632], [-6.377, 2.599, -3.682], [-6.377, 0.642, -3.682], [-3.188, 2.599, -3.682], [-3.188, 0.642, -3.682], [0.0, 2.599, -3.682], [0.0, 0.642, -3.682], [-3.188, 0.002, -1.841], [-3.188, 3.239, -1.841], [0.0, 0.002, -1.841], [0.0, 3.239, -1.841], [-6.377, 0.002, -1.841], [-6.377, 3.239, -1.841], [-4.783, 2.599, -0.92], [-4.783, 0.642, -0.92], [-1.594, 2.599, -0.92], [-1.594, 0.642, -0.92], [-7.971, 2.599, -0.92], [-7.971, 0.642, -0.92], [-1.594, 0.002, 0.92], [-1.594, 3.239, 0.92], [-7.971, 0.002, 0.92], [-7.971, 3.239, 0.92], [-4.783, 0.002, 0.92], [-4.783, 3.239, 0.92], [-3.188, 2.599, 1.841], [-3.188, 0.642, 1.841], [0.0, 2.599, 1.841], [0.0, 0.642, 1.841], [-6.377, 2.599, 1.841], [-6.377, 0.642, 1.841], [0.0, 0.002, 3.682], [0.0, 3.239, 3.682], [-6.377, 0.002, 3.682], [-6.377, 3.239, 3.682], [-3.188, 0.002, 3.682], [-3.188, 3.239, 3.682], [-1.595, 2.6, 4.603], [-1.597, 0.643, 4.601], [-7.972, 2.599, 4.598], [-7.975, 0.643, 4.598], [-4.78, 2.598, 4.595], [-4.778, 0.643, 4.595], [-4.768, 5.196, 6.436], [-7.982, 5.198, 6.441], [-1.609, 5.198, 6.443], [-4.775, 3.242, 6.425], [-7.976, 3.242, 6.433], [-1.598, 3.242, 6.442], [-6.37, 0.652, 7.311], [-6.371, 2.601, 7.341], [0.001, 2.604, 7.358], [-3.196, 2.6, 7.361], [-0.024, 0.649, 7.359], [-3.185, 0.645, 7.392], [-6.352, 5.21, 9.14], [-6.355, 3.268, 9.154], [-3.218, 3.259, 9.19], [-0.035, 5.223, 9.204], [-9.544, 3.261, 9.194], [-3.21, 5.22, 9.265], [-7.967, 0.679, 9.972], [-4.804, 0.68, 10.102], [-7.883, 2.68, 10.201], [-4.841, 2.642, 10.24], [-1.612, 0.622, 10.287], [-1.607, 2.689, 10.381], [-5.212, 0.197, 11.99], [-7.991, 0.379, 11.997], [-3.529, 3.424, 12.393], [-9.246, 2.776, 12.429], [-1.52, 0.312, 12.71], [-6.375, 2.921, 13.136], [-4.029, 1.559, 13.996], [-1.612, 2.971, 14.147], [-8.827, 4.299, 14.252], [-6.369, 0.344, 14.346], [-8.79, 1.64, 15.15], [-3.978, 4.166, 15.205], [-6.976, 3.555, 15.919], [-2.209, 1.071, 15.762], [-5.262, 1.564, 16.614], [-0.562, 4.176, 16.639], [-7.689, 0.327, 17.466], [-2.902, 2.929, 17.526], [-0.518, 1.626, 17.677], [-5.296, 4.228, 17.736], [-7.764, 2.848, 18.635], [-2.857, 0.3, 18.617], [-4.644, 2.297, 19.321], [-9.356, 5.009, 19.394], [-6.388, 0.254, 20.045], [-1.505, 2.907, 20.043]]}}, {"contact_face": "(010)", "contact_strains_percent": [1.6, -4.1], "area_angstrom2": 49.7, "formula": "Ga65Hf15N47", "electron_barrier_eV": 0.69, "hole_barrier_eV": 2.46, "interface_energy_J_per_m2": 0.99, "rough_electron_barriers_at_the_semiconductors_upper_and_lower_faces_from_the_field_in_its_middle_eV": [0.81, 0.57], "k_mesh": [6, 4, 1], "largest_force_eV_per_angstrom": 0.081, "relaxation_settled": true, "thickest_mixed_layer_angstrom": 1.7, "contact_atoms": 34, "contact_atoms_over_3.6_angstrom_from_the_semiconductors": 18, "structure_from_the_learned_potential": {"lattice_angstrom": [[0.0, 5.194, 0.0], [-9.565, 0.0, 0.0], [0.464, 0.468, 34.203]], "species": ["Hf", "Hf", "Ga", "Ga", "Ga", "Ga", "Hf", "Ga", "Hf", "Ga", "Ga", "N", "N", "N", "N", "N", "N", "Ga", "Ga", "Ga", "Ga", "N", "Ga", "Ga", "N", "N", "N", "N", "N", "Ga", "Ga", "Ga", "Ga", "N", "Ga", "N", "Ga", "N", "Ga", "N", "Ga", "N", "Ga", "N", "Ga", "N", "Ga", "N", "Ga", "N", "Ga", "N", "Ga", "N", "Ga", "N", "Ga", "N", "Ga", "N", "Ga", "N", "Ga", "N", "Ga", "N", "Ga", "N", "Ga", "N", "Ga", "N", "Ga", "N", "Ga", "N", "Ga", "N", "Ga", "N", "Ga", "Ga", "Ga", "N", "N", "N", "N", "Ga", "Ga", "Ga", "N", "N", "Ga", "N", "Ga", "N", "N", "Ga", "N", "Ga", "Hf", "N", "Hf", "Hf", "Ga", "Ga", "Ga", "Hf", "Hf", "Ga", "Ga", "Ga", "Ga", "Hf", "Hf", "Ga", "Ga", "Hf", "Hf", "Ga", "Ga", "Ga", "Ga", "Hf", "Hf", "Ga", "Ga"], "cartesian_positions_angstrom": [[-6.213, 3.938, -14.165], [-1.441, 1.241, -14.056], [-6.224, 1.332, -13.205], [-1.316, 3.766, -13.04], [-8.643, 5.228, -12.844], [-3.795, 0.435, -12.64], [-8.449, 2.688, -12.094], [-4.967, 3.14, -11.927], [-1.601, 0.068, -10.42], [-7.973, 5.172, -10.196], [-4.745, 5.249, -10.141], [-7.996, 3.187, -10.119], [-4.792, 3.272, -10.032], [-1.588, 3.331, -9.979], [-6.386, 0.619, -9.279], [-9.55, 0.657, -9.226], [-3.167, 0.685, -9.188], [-6.396, 2.573, -9.195], [-3.181, 2.646, -9.169], [-0.024, 2.621, -9.129], [-6.378, 5.172, -7.371], [-6.386, 3.219, -7.375], [-0.001, 5.187, -7.344], [-3.181, 5.193, -7.332], [-3.197, 3.243, -7.333], [-9.556, 3.235, -7.324], [-4.793, 0.635, -6.46], [-7.965, 0.631, -6.46], [-1.588, 0.643, -6.441], [-4.79, 2.593, -6.429], [-7.962, 2.587, -6.418], [-1.6, 2.6, -6.414], [-4.785, 0.0, -4.595], [-4.786, 3.237, -4.606], [-1.593, 0.002, -4.584], [-1.595, 3.242, -4.597], [-7.969, -0.001, -4.593], [-7.969, 3.237, -4.603], [-6.377, 2.599, -3.682], [-6.377, 0.642, -3.682], [-3.188, 2.599, -3.682], [-3.188, 0.642, -3.682], [0.0, 2.599, -3.682], [0.0, 0.642, -3.682], [-3.188, 0.002, -1.841], [-3.188, 3.239, -1.841], [0.0, 0.002, -1.841], [0.0, 3.239, -1.841], [-6.377, 0.002, -1.841], [-6.377, 3.239, -1.841], [-4.783, 2.599, -0.92], [-4.783, 0.642, -0.92], [-1.594, 2.599, -0.92], [-1.594, 0.642, -0.92], [-7.971, 2.599, -0.92], [-7.971, 0.642, -0.92], [-1.594, 0.002, 0.92], [-1.594, 3.239, 0.92], [-7.971, 0.002, 0.92], [-7.971, 3.239, 0.92], [-4.783, 0.002, 0.92], [-4.783, 3.239, 0.92], [-3.188, 2.599, 1.841], [-3.188, 0.642, 1.841], [0.0, 2.599, 1.841], [0.0, 0.642, 1.841], [-6.377, 2.599, 1.841], [-6.377, 0.642, 1.841], [0.0, 0.002, 3.682], [0.0, 3.239, 3.682], [-6.377, 0.002, 3.682], [-6.377, 3.239, 3.682], [-3.188, 0.002, 3.682], [-3.188, 3.239, 3.682], [-1.589, 2.596, 4.577], [-1.589, 0.642, 4.606], [-7.97, 2.598, 4.594], [-7.97, 0.639, 4.622], [-4.788, 2.599, 4.581], [-4.791, 0.644, 4.602], [-4.811, 5.202, 6.421], [-1.574, 5.196, 6.431], [-7.962, 5.195, 6.454], [-1.575, 3.241, 6.425], [-4.803, 3.245, 6.438], [-7.965, 3.238, 6.457], [-3.195, 0.656, 7.291], [-3.181, 2.606, 7.273], [-9.563, 2.597, 7.348], [-6.381, 2.597, 7.355], [-9.546, 0.641, 7.399], [-6.388, 0.637, 7.425], [-3.318, 0.073, 9.123], [-3.17, 3.302, 9.112], [-9.553, 5.217, 9.227], [-0.011, 3.256, 9.204], [-6.358, 3.246, 9.263], [-6.24, 0.084, 9.329], [-1.655, 0.691, 9.982], [-1.635, 2.675, 10.135], [-4.678, 2.515, 10.262], [-7.98, 0.569, 10.393], [-7.985, 2.667, 10.45], [-1.787, 0.455, 12.02], [-4.629, 0.128, 12.049], [-0.498, 3.261, 12.449], [-6.058, 2.522, 12.591], [-8.006, 0.215, 12.696], [-3.298, 2.924, 13.275], [-8.076, 2.818, 14.077], [-3.307, 0.296, 14.317], [-5.658, 4.337, 14.341], [-0.786, 1.565, 14.35], [-0.93, 4.203, 15.258], [-5.715, 1.699, 15.32], [-3.039, 2.049, 16.038], [-7.792, 4.627, 15.853], [-8.803, 1.858, 16.696], [-4.03, 4.462, 16.806], [-6.356, 3.159, 17.6], [-1.603, 0.505, 17.679], [-1.526, 3.114, 17.785], [-6.379, 0.577, 17.742], [-8.782, 4.524, 18.646], [-4.005, 1.779, 18.749], [-2.945, 4.3, 19.623], [-7.867, 2.061, 19.376]]}, "structure_relaxed_in_r2scan": {"lattice_angstrom": [[0.0, 5.194, 0.0], [-9.565, 0.0, 0.0], [1.051, 0.175, 34.007]], "species": ["Hf", "Hf", "Ga", "Ga", "Ga", "Ga", "Hf", "Ga", "Hf", "Ga", "Ga", "N", "N", "N", "N", "N", "N", "Ga", "Ga", "Ga", "Ga", "N", "Ga", "Ga", "N", "N", "N", "N", "N", "Ga", "Ga", "Ga", "Ga", "N", "Ga", "N", "Ga", "N", "Ga", "N", "Ga", "N", "Ga", "N", "Ga", "N", "Ga", "N", "Ga", "N", "Ga", "N", "Ga", "N", "Ga", "N", "Ga", "N", "Ga", "N", "Ga", "N", "Ga", "N", "Ga", "N", "Ga", "N", "Ga", "N", "Ga", "N", "Ga", "N", "Ga", "N", "Ga", "N", "Ga", "N", "Ga", "Ga", "Ga", "N", "N", "N", "N", "Ga", "Ga", "Ga", "N", "N", "Ga", "N", "Ga", "N", "N", "Ga", "N", "Ga", "Hf", "N", "Hf", "Hf", "Ga", "Ga", "Ga", "Hf", "Hf", "Ga", "Ga", "Ga", "Ga", "Hf", "Hf", "Ga", "Ga", "Hf", "Hf", "Ga", "Ga", "Ga", "Ga", "Hf", "Hf", "Ga", "Ga"], "cartesian_positions_angstrom": [[-6.783, 4.261, -13.9], [-2.073, 1.572, -13.891], [-6.809, 1.726, -12.971], [-1.982, 4.129, -12.961], [-9.199, 5.48, -12.587], [-4.416, 0.484, -12.606], [-9.189, 2.922, -11.841], [-4.506, 2.996, -12.218], [-1.501, 0.088, -10.37], [-8.017, 5.175, -10.18], [-4.776, 5.196, -10.208], [-8.025, 3.204, -10.071], [-4.718, 3.231, -10.181], [-1.418, 3.265, -10.022], [-6.396, 0.621, -9.3], [-9.53, 0.648, -9.083], [-3.174, 0.649, -9.229], [-6.347, 2.586, -9.319], [-3.127, 2.627, -9.258], [0.051, 2.594, -8.985], [-6.368, 5.178, -7.419], [-6.355, 3.219, -7.428], [0.017, 5.181, -7.271], [-3.171, 5.189, -7.38], [-3.162, 3.233, -7.385], [-9.536, 3.243, -7.21], [-4.778, 0.632, -6.478], [-7.926, 0.634, -6.429], [-1.6, 0.641, -6.42], [-4.769, 2.595, -6.481], [-7.903, 2.587, -6.412], [-1.608, 2.593, -6.403], [-4.784, 0.0, -4.62], [-4.782, 3.232, -4.625], [-1.599, -0.001, -4.584], [-1.599, 3.242, -4.579], [-7.96, -0.003, -4.59], [-7.958, 3.238, -4.585], [-6.377, 2.599, -3.682], [-6.377, 0.642, -3.682], [-3.188, 2.599, -3.682], [-3.188, 0.642, -3.682], [0.0, 2.599, -3.682], [0.0, 0.642, -3.682], [-3.188, 0.002, -1.841], [-3.188, 3.239, -1.841], [0.0, 0.002, -1.841], [0.0, 3.239, -1.841], [-6.377, 0.002, -1.841], [-6.377, 3.239, -1.841], [-4.783, 2.599, -0.92], [-4.783, 0.642, -0.92], [-1.594, 2.599, -0.92], [-1.594, 0.642, -0.92], [-7.971, 2.599, -0.92], [-7.971, 0.642, -0.92], [-1.594, 0.002, 0.92], [-1.594, 3.239, 0.92], [-7.971, 0.002, 0.92], [-7.971, 3.239, 0.92], [-4.783, 0.002, 0.92], [-4.783, 3.239, 0.92], [-3.188, 2.599, 1.841], [-3.188, 0.642, 1.841], [0.0, 2.599, 1.841], [0.0, 0.642, 1.841], [-6.377, 2.599, 1.841], [-6.377, 0.642, 1.841], [0.0, 0.002, 3.682], [0.0, 3.239, 3.682], [-6.377, 0.002, 3.682], [-6.377, 3.239, 3.682], [-3.188, 0.002, 3.682], [-3.188, 3.239, 3.682], [-1.59, 2.596, 4.587], [-1.587, 0.644, 4.587], [-7.97, 2.596, 4.606], [-7.968, 0.638, 4.612], [-4.789, 2.599, 4.594], [-4.792, 0.645, 4.591], [-4.81, 5.205, 6.434], [-1.576, 5.198, 6.429], [-7.957, 5.19, 6.462], [-1.58, 3.246, 6.415], [-4.809, 3.249, 6.428], [-7.969, 3.234, 6.453], [-3.187, 0.669, 7.256], [-3.188, 2.616, 7.295], [-9.574, 2.596, 7.359], [-6.381, 2.59, 7.373], [-9.546, 0.643, 7.368], [-6.387, 0.629, 7.427], [-3.313, 0.107, 9.122], [-3.203, 3.332, 9.101], [-9.563, 5.212, 9.215], [-0.04, 3.256, 9.192], [-6.376, 3.219, 9.248], [-6.256, 0.05, 9.369], [-1.636, 0.713, 9.952], [-1.677, 2.721, 10.202], [-4.671, 2.462, 10.27], [-8.013, 0.568, 10.34], [-8.017, 2.646, 10.428], [-1.847, 0.418, 11.967], [-4.707, 0.132, 11.95], [-0.467, 3.27, 12.46], [-6.117, 2.704, 12.566], [-7.982, 0.171, 12.687], [-3.288, 2.954, 13.234], [-8.099, 2.769, 14.11], [-3.344, 0.331, 14.261], [-5.678, 4.422, 14.323], [-0.836, 1.565, 14.321], [-0.921, 4.2, 15.205], [-5.744, 1.767, 15.362], [-3.074, 2.084, 15.984], [-7.774, 4.604, 15.878], [-8.82, 1.848, 16.709], [-4.09, 4.49, 16.732], [-6.416, 3.171, 17.688], [-1.608, 0.536, 17.551], [-1.553, 3.103, 17.718], [-6.413, 0.581, 17.8], [-8.828, 4.497, 18.738], [-4.037, 1.825, 18.71], [-2.976, 4.43, 19.342], [-7.897, 2.016, 19.431]]}}, {"contact_face": "(010)", "contact_strains_percent": [1.6, -4.1], "area_angstrom2": 49.7, "formula": "Ga76Hf20N51", "electron_barrier_eV": 0.63, "hole_barrier_eV": 2.52, "interface_energy_J_per_m2": 0.98, "k_mesh": [6, 4, 1], "largest_force_eV_per_angstrom": 0.185, "relaxation_settled": true, "thickest_mixed_layer_angstrom": 1.8, "contact_atoms": 46, "contact_atoms_over_3.6_angstrom_from_the_semiconductors": 31, "structure_from_the_learned_potential": {"lattice_angstrom": [[0.0, 5.194, 0.0], [-9.565, 0.0, 0.0], [0.213, 0.093, 39.989]], "species": ["Ga", "Ga", "Ga", "Ga", "Hf", "Ga", "Ga", "Hf", "Hf", "Ga", "Hf", "N", "Ga", "Ga", "N", "N", "N", "N", "N", "Ga", "Ga", "Ga", "N", "N", "Ga", "Ga", "N", "Ga", "N", "N", "Ga", "Ga", "N", "Ga", "N", "N", "N", "Ga", "Ga", "Ga", "Ga", "N", "Ga", "N", "Ga", "N", "Ga", "N", "Ga", "N", "Ga", "N", "Ga", "N", "Ga", "N", "Ga", "N", "Ga", "N", "Ga", "N", "Ga", "N", "Ga", "N", "Ga", "N", "Ga", "N", "Ga", "N", "Ga", "N", "Ga", "N", "Ga", "N", "Ga", "N", "Ga", "N", "Ga", "N", "Ga", "N", "Ga", "N", "Ga", "Ga", "Ga", "N", "N", "N", "N", "Ga", "N", "Ga", "Ga", "N", "Ga", "N", "Ga", "N", "Ga", "N", "N", "N", "Ga", "Ga", "N", "Hf", "Hf", "Ga", "Ga", "Hf", "Hf", "Ga", "Ga", "Ga", "Ga", "Hf", "Hf", "Ga", "Ga", "Hf", "Hf", "Ga", "Ga", "Ga", "Ga", "Hf", "Hf", "Ga", "Ga", "Hf", "Hf", "Ga", "Ga", "Ga", "Ga", "Hf", "Hf", "Ga", "Ga", "Hf", "Hf"], "cartesian_positions_angstrom": [[-5.58, 4.35, -15.897], [-0.9, 1.595, -15.791], [-3.249, 0.483, -15.415], [-8.022, 5.113, -15.518], [-3.184, 3.051, -14.601], [-6.113, 2.858, -14.072], [-0.3, 3.131, -14.024], [-0.134, 0.462, -13.24], [-6.241, 0.329, -13.238], [-3.179, 5.168, -12.876], [-7.957, 2.827, -12.132], [-7.958, 0.66, -12.02], [-4.587, 2.613, -12.02], [-1.799, 2.614, -12.001], [-1.652, 0.612, -11.862], [-4.727, 0.615, -11.872], [-1.614, 3.215, -10.144], [-4.765, 3.216, -10.151], [-7.972, 3.272, -10.129], [-7.97, 0.048, -10.105], [-1.608, 5.165, -10.058], [-4.77, 5.167, -10.066], [-9.561, 0.638, -9.203], [-6.381, 0.639, -9.202], [-0.023, 2.59, -9.199], [-6.352, 2.591, -9.2], [-3.19, 0.617, -9.154], [-3.192, 2.566, -9.172], [-0.005, 3.231, -7.38], [-6.372, 3.231, -7.38], [-6.38, 5.189, -7.339], [-9.562, 5.188, -7.339], [-3.19, 3.225, -7.356], [-3.189, 5.179, -7.315], [-7.971, 0.638, -6.44], [-4.79, 0.634, -6.434], [-1.588, 0.634, -6.435], [-7.971, 2.594, -6.442], [-4.784, 2.59, -6.427], [-1.593, 2.59, -6.428], [-4.784, -0.0, -4.585], [-4.784, 3.238, -4.605], [-1.592, -0.0, -4.586], [-1.594, 3.238, -4.605], [-7.971, 0.001, -4.589], [-7.971, 3.237, -4.614], [-6.377, 2.599, -3.682], [-6.377, 0.642, -3.682], [-3.188, 2.599, -3.682], [-3.188, 0.642, -3.682], [0.0, 2.599, -3.682], [0.0, 0.642, -3.682], [-3.188, 0.002, -1.841], [-3.188, 3.239, -1.841], [0.0, 0.002, -1.841], [0.0, 3.239, -1.841], [-6.377, 0.002, -1.841], [-6.377, 3.239, -1.841], [-4.783, 2.599, -0.92], [-4.783, 0.642, -0.92], [-1.594, 2.599, -0.92], [-1.594, 0.642, -0.92], [-7.971, 2.599, -0.92], [-7.971, 0.642, -0.92], [-1.594, 0.002, 0.92], [-1.594, 3.239, 0.92], [-7.971, 0.002, 0.92], [-7.971, 3.239, 0.92], [-4.783, 0.002, 0.92], [-4.783, 3.239, 0.92], [-3.188, 2.599, 1.841], [-3.188, 0.642, 1.841], [0.0, 2.599, 1.841], [0.0, 0.642, 1.841], [-6.377, 2.599, 1.841], [-6.377, 0.642, 1.841], [0.0, 0.002, 3.682], [0.0, 3.239, 3.682], [-6.377, 0.002, 3.682], [-6.377, 3.239, 3.682], [-3.188, 0.002, 3.682], [-3.188, 3.239, 3.682], [-1.602, 2.6, 4.587], [-1.603, 0.644, 4.607], [-7.967, 2.598, 4.576], [-7.966, 0.645, 4.599], [-4.779, 2.6, 4.598], [-4.777, 0.642, 4.614], [-7.947, 5.197, 6.418], [-1.621, 5.197, 6.427], [-4.765, 5.193, 6.436], [-7.964, 3.242, 6.422], [-1.628, 3.242, 6.448], [-4.771, 3.236, 6.464], [-0.007, 0.655, 7.287], [-0.001, 2.602, 7.281], [-6.343, 0.64, 7.363], [-6.385, 2.595, 7.341], [-3.196, 2.596, 7.394], [-3.195, 0.633, 7.438], [-9.552, 5.234, 9.081], [-0.026, 3.277, 9.111], [-6.307, 5.199, 9.185], [-6.404, 3.254, 9.18], [-3.216, 5.217, 9.283], [-3.23, 3.249, 9.328], [-7.951, 0.707, 9.908], [-1.552, 0.641, 10.11], [-4.87, 2.608, 10.178], [-8.013, 2.738, 10.196], [-4.761, 0.627, 10.311], [-1.513, 2.683, 10.392], [-7.911, 0.457, 11.909], [-1.033, 0.185, 12.05], [-6.002, 3.108, 12.343], [-4.846, 0.524, 12.493], [-9.314, 3.028, 13.087], [-2.47, 1.766, 13.622], [-2.517, 4.373, 13.84], [-7.089, 4.353, 14.158], [-7.067, 1.752, 14.215], [-9.548, 0.445, 14.952], [-4.633, 3.016, 15.044], [-5.507, 0.321, 15.66], [-1.026, 2.913, 15.618], [-7.812, 3.203, 16.504], [-2.926, 0.622, 16.394], [-7.831, 0.638, 17.284], [-3.028, 3.261, 17.34], [-0.655, 4.536, 17.536], [-5.425, 1.946, 17.569], [-5.371, 4.513, 18.449], [-0.6, 1.911, 18.424], [-3.262, 1.553, 19.159], [-8.06, 4.208, 19.168], [-7.094, 1.734, 19.88], [-2.293, 4.317, 19.899], [-9.504, 0.463, 20.84], [-4.744, 3.042, 20.79], [-4.737, 0.441, 20.966], [-9.55, 3.047, 20.899], [-7.106, 4.389, 21.835], [-2.307, 1.683, 21.898], [-3.238, 4.138, 22.624], [-8.075, 1.924, 22.69], [-5.342, 1.835, 23.306], [-0.574, 4.322, 23.319]]}, "structure_relaxed_in_r2scan": {"lattice_angstrom": [[0.0, 5.194, 0.0], [-9.565, 0.0, 0.0], [0.249, 0.025, 39.951]], "species": ["Ga", "Ga", "Ga", "Ga", "Hf", "Ga", "Ga", "Hf", "Hf", "Ga", "Hf", "N", "Ga", "Ga", "N", "N", "N", "N", "N", "Ga", "Ga", "Ga", "N", "N", "Ga", "Ga", "N", "Ga", "N", "N", "Ga", "Ga", "N", "Ga", "N", "N", "N", "Ga", "Ga", "Ga", "Ga", "N", "Ga", "N", "Ga", "N", "Ga", "N", "Ga", "N", "Ga", "N", "Ga", "N", "Ga", "N", "Ga", "N", "Ga", "N", "Ga", "N", "Ga", "N", "Ga", "N", "Ga", "N", "Ga", "N", "Ga", "N", "Ga", "N", "Ga", "N", "Ga", "N", "Ga", "N", "Ga", "N", "Ga", "N", "Ga", "N", "Ga", "N", "Ga", "Ga", "Ga", "N", "N", "N", "N", "Ga", "N", "Ga", "Ga", "N", "Ga", "N", "Ga", "N", "Ga", "N", "N", "N", "Ga", "Ga", "N", "Hf", "Hf", "Ga", "Ga", "Hf", "Hf", "Ga", "Ga", "Ga", "Ga", "Hf", "Hf", "Ga", "Ga", "Hf", "Hf", "Ga", "Ga", "Ga", "Ga", "Hf", "Hf", "Ga", "Ga", "Hf", "Hf", "Ga", "Ga", "Ga", "Ga", "Hf", "Hf", "Ga", "Ga", "Hf", "Hf"], "cartesian_positions_angstrom": [[-5.599, 4.383, -15.895], [-0.921, 1.632, -15.775], [-3.265, 0.55, -15.422], [-8.002, 5.149, -15.5], [-3.208, 3.092, -14.578], [-6.04, 2.92, -14.028], [-0.389, 3.186, -13.994], [-0.137, 0.517, -13.203], [-6.209, 0.392, -13.204], [-3.17, 5.252, -12.879], [-7.964, 3.04, -12.226], [-7.959, 0.505, -12.05], [-4.591, 2.65, -11.999], [-1.825, 2.681, -11.995], [-1.658, 0.691, -11.83], [-4.7, 0.66, -11.827], [-1.619, 3.256, -10.115], [-4.767, 3.244, -10.112], [-7.972, 3.253, -10.15], [-7.969, 0.05, -10.131], [-1.608, 5.202, -10.06], [-4.767, 5.19, -10.056], [-9.553, 0.654, -9.191], [-6.388, 0.649, -9.188], [-0.013, 2.607, -9.23], [-6.368, 2.602, -9.224], [-3.188, 0.646, -9.127], [-3.192, 2.594, -9.17], [-0.001, 3.244, -7.379], [-6.378, 3.242, -7.376], [-6.383, 5.199, -7.351], [-9.56, 5.201, -7.353], [-3.19, 3.243, -7.335], [-3.188, 5.196, -7.315], [-7.972, 0.649, -6.434], [-4.793, 0.647, -6.424], [-1.584, 0.648, -6.424], [-7.973, 2.605, -6.452], [-4.79, 2.602, -6.436], [-1.588, 2.602, -6.438], [-4.786, 0.001, -4.593], [-4.785, 3.239, -4.596], [-1.591, 0.001, -4.594], [-1.592, 3.239, -4.596], [-7.971, 0.002, -4.599], [-7.972, 3.239, -4.605], [-6.377, 2.599, -3.682], [-6.377, 0.642, -3.682], [-3.188, 2.599, -3.682], [-3.188, 0.642, -3.682], [0.0, 2.599, -3.682], [0.0, 0.642, -3.682], [-3.188, 0.002, -1.841], [-3.188, 3.239, -1.841], [0.0, 0.002, -1.841], [0.0, 3.239, -1.841], [-6.377, 0.002, -1.841], [-6.377, 3.239, -1.841], [-4.783, 2.599, -0.92], [-4.783, 0.642, -0.92], [-1.594, 2.599, -0.92], [-1.594, 0.642, -0.92], [-7.971, 2.599, -0.92], [-7.971, 0.642, -0.92], [-1.594, 0.002, 0.92], [-1.594, 3.239, 0.92], [-7.971, 0.002, 0.92], [-7.971, 3.239, 0.92], [-4.783, 0.002, 0.92], [-4.783, 3.239, 0.92], [-3.188, 2.599, 1.841], [-3.188, 0.642, 1.841], [0.0, 2.599, 1.841], [0.0, 0.642, 1.841], [-6.377, 2.599, 1.841], [-6.377, 0.642, 1.841], [0.0, 0.002, 3.682], [0.0, 3.239, 3.682], [-6.377, 0.002, 3.682], [-6.377, 3.239, 3.682], [-3.188, 0.002, 3.682], [-3.188, 3.239, 3.682], [-1.604, 2.602, 4.603], [-1.602, 0.646, 4.596], [-7.968, 2.598, 4.584], [-7.965, 0.646, 4.585], [-4.778, 2.602, 4.614], [-4.776, 0.644, 4.598], [-7.945, 5.196, 6.422], [-1.617, 5.197, 6.435], [-4.764, 5.197, 6.44], [-7.969, 3.243, 6.408], [-1.633, 3.242, 6.446], [-4.77, 3.241, 6.461], [-0.0, 0.652, 7.272], [-0.002, 2.596, 7.292], [-6.343, 0.649, 7.338], [-6.393, 2.601, 7.356], [-3.2, 2.598, 7.422], [-3.193, 0.635, 7.418], [-9.53, 5.232, 9.091], [-0.029, 3.275, 9.088], [-6.302, 5.206, 9.184], [-6.424, 3.265, 9.161], [-3.21, 5.217, 9.288], [-3.234, 3.248, 9.326], [-7.932, 0.722, 9.886], [-1.541, 0.656, 10.07], [-4.898, 2.615, 10.188], [-8.031, 2.758, 10.263], [-4.752, 0.634, 10.293], [-1.486, 2.681, 10.381], [-7.906, 0.436, 11.891], [-1.011, 0.229, 12.066], [-5.922, 3.066, 12.37], [-4.836, 0.48, 12.491], [-9.314, 3.01, 13.048], [-2.477, 1.758, 13.608], [-2.474, 4.369, 13.854], [-7.077, 4.322, 14.127], [-7.04, 1.707, 14.193], [-9.529, 0.396, 14.919], [-4.624, 2.996, 15.021], [-5.519, 0.268, 15.685], [-1.012, 2.855, 15.607], [-7.793, 3.166, 16.478], [-2.93, 0.587, 16.379], [-7.82, 0.598, 17.235], [-3.01, 3.234, 17.331], [-0.645, 4.499, 17.505], [-5.404, 1.92, 17.554], [-5.367, 4.47, 18.45], [-0.581, 1.866, 18.404], [-3.263, 1.519, 19.133], [-8.067, 4.176, 19.132], [-7.073, 1.71, 19.834], [-2.262, 4.286, 19.878], [-9.466, 0.436, 20.821], [-4.709, 2.999, 20.782], [-4.708, 0.404, 20.972], [-9.531, 3.026, 20.867], [-7.071, 4.346, 21.813], [-2.271, 1.657, 21.858], [-3.206, 4.1, 22.621], [-8.101, 1.875, 22.627], [-5.376, 1.808, 23.273], [-0.548, 4.298, 23.278]]}}], "notes_on_the_results": {"notes": ["in all of its cells the two crystals have mixed, so the interface isn't abrupt: the barrier there is that of the mixed layer found, and not of the contact's own crystal and face, and the interface energy includes the heat of that reaction, as far as this thin cell and short search let it go", "the search could add or remove atoms at the chemical potentials given, as if from a reservoir, and the interface energy includes what that gained; had the two crystals been their only source, with pure elements left over, the same cells would give 1.31 J/m², or less if those elements reacted in turn"]}, "run_times": ["structure search with the learned potential PET-MAD, 3 runs (125 to 147 atoms): 510 to 784 s each on 16 vCPUs (AMD EPYC, Intel Xeon).", "r²SCAN relaxation in our DFT code, 3 runs (125 to 147 atoms): 302 to 558 s each on 16 vCPUs (AMD EPYC).", "r²SCAN single point in our DFT code (125 atoms): 791 s on 16 vCPUs (AMD EPYC).", "r²SCAN single point in our DFT code, 2 runs (127 to 147 atoms): 205 to 268 s each on 16 vCPUs (AMD EPYC)."]}